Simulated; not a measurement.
{"material": "amorphous Ga₂Zn₂O₅ on monolayer MoS₂", "family": "amorphous insulators on monolayer channels", "design": {"channel": "MoS2", "host": "Ga", "guest": "Zn", "share": 0.5, "nitrogen": 0}, "what": "one periodic stack of amorphous Ga₂Zn₂O₅ and monolayer MoS₂, with two interfaces", "formula": "Ga32Mo12Zn32H8O84S24", "method": "A stack is periodic, with one perfect trigonal prismatic sheet of 12 formula units between the two faces of a film of the insulator. The film was melted and quenched alone by the learned potential PET-MAD, with every mass set to 25 u, and four hydrogens on each face, which extra anions balance (two H₂O in an oxide). Restraints kept it within 21 Å, the anions apart, and each hydrogen on an anion near its face. That potential, with D3's dispersion, laid the sheet on the film and set the stack's height. Then r²SCAN+rVV10 relaxed its atoms for up to about eight steps at Γ, and r²SCAN at one other k-point lined up the sheet and the film's middle by the potentials at their atoms. The insulator's edges are medians over 6 cells of the glass alone, which PET-MAD quenched and r²SCAN relaxed. They are from PBE0 with 1/ε∞ of exact exchange, in one snapshot of PET-MAD's zero-point and 300 K vibrations. The sheet is cut from the 2H crystal, as r²SCAN+rVV10 relaxes that. Its edges are the free sheet's in HSE06, each moved as spin–orbit coupling moves r²SCAN's. The code is our DFT code, but for the crystal, the spin–orbit shifts and the glass's ε∞, which are VASP's.", "check_against_measurements": {"summary": "This method failed its check, against 20 barriers for holes by photoemission on MoS₂ and WS₂ of one or more layers. A change of insulator was 1.31 eV off (root mean square), where 0.5 was allowed and predicting no change gives 1.28. The values were 1.0 eV off, and the worst, one each of TiO₂ and ZnO, 2.5 eV. Three changes of channel on silica were 0.95 eV off, against 0.57. Six conduction edges by internal photoemission were from 0.4 eV too low to 1.4 eV too high. These figures are from before hydrogen was tethered to the anions in the melt. The channel's gap, which the barrier for electrons subtracts, is unchecked, as are the density, the permittivity and the bonds.", "properties": {}}, "caveats": ["The barriers rest on the dipoles of the film's faces, which the potential and the assumed amount of hydrogen set, and the standard errors leave that out. The potential feels no long-range field, and nothing keeps a film unpolarised. So a stack's barriers are for the film's middle, between faces whose own can differ by 2 eV. An insulator that is grown on a sheet may meet it quite differently, and its screening of the sheet's gap isn't included.", "A stack has a gap if r²SCAN gives it over 0.3 eV at its one k-point. The others are averaged in, and the mean is unsound if they are the majority.", "By our own rule, a cell is partly crystallised if its cations' strongest Bragg peak is over half a perfect crystal's. Glassy ones have 0.15 to 0.4 of it, and some lie between.", "The hybrid's gaps of these glasses can miss those of real films by about 2 eV either way. Silica's is 9.9 eV against a measured 8.9 (Afanas'ev and Stesmans, 2000).", "The quick quench leaves defects in some films, such as molecules of water, or silicon with under four anions."], "against_photoemission": "This very pair wasn't compared. In the check's ZnO on multilayer MoS₂, the barrier for holes is 2.50 eV below one group's measured value. This design may miss by another amount.", "this_stack": {"electron_barrier_ev": 0.523, "hole_barrier_ev": 1.246, "r2scan_gap_at_one_k_point_ev": 1.248}, "mean_of_all_stacks": {"electron_barrier_ev": 0.514, "hole_barrier_ev": 1.256, "percent_with_a_gap": 100.0}, "partly_crystallised": false, "strongest_bragg_peak_of_the_cations": 0.193, "closest_pair_across_without_hydrogen": {"atoms": "S–O", "angstrom": 2.9}, "hydrogens_on_no_anion": 0, "oxygens_with_two_or_more_hydrogens": 0, "quench_ps": 15.6, "structure_from_learned_potential": {"lattice_angstrom": [[11.0, 0.0, 0.0], [-5.5, 9.526, 0.0], [0.0, 0.0, 26.555]], "sites_fractional": [["Mo", 0.1683, 0.6747, 0.0587], ["S", 0.8368, 0.3431, 0.003], ["S", 0.8354, 0.3421, 0.1167], ["Mo", 0.3345, 0.0089, 0.0584], ["S", 0.0016, 0.6751, 0.0003], ["S", 0.0031, 0.6768, 0.1179], ["Mo", 0.1675, 0.1742, 0.0589], ["S", 0.8378, 0.8428, 0.9994], ["S", 0.8358, 0.8427, 0.1168], ["Mo", 0.3353, 0.5086, 0.0583], ["S", 0.003, 0.176, 0.0001], ["S", 0.0011, 0.1741, 0.1177], ["Mo", 0.5017, 0.842, 0.0575], ["S", 0.168, 0.5079, 0.0001], ["S", 0.1704, 0.509, 0.1173], ["Mo", 0.5021, 0.3415, 0.0589], ["S", 0.1681, 0.0086, 1.0], ["S", 0.169, 0.0089, 0.1173], ["Mo", 0.6699, 0.6756, 0.0577], ["S", 0.3348, 0.341, 0.0006], ["S", 0.3353, 0.3427, 0.1173], ["Mo", 0.8365, 0.0093, 0.058], ["S", 0.502, 0.6747, 0.9992], ["S", 0.5035, 0.6766, 0.116], ["Mo", 0.6666, 0.1741, 0.0584], ["S", 0.3338, 0.8419, 0.9996], ["S", 0.336, 0.8427, 0.1167], ["Mo", 0.8359, 0.5109, 0.0596], ["S", 0.5012, 0.1754, 0.9999], ["S", 0.501, 0.1748, 0.1174], ["Mo", 0.0031, 0.8425, 0.0587], ["S", 0.6694, 0.5074, 0.0002], ["S", 0.668, 0.5096, 0.1173], ["Mo", 0.0044, 0.3413, 0.0593], ["S", 0.6693, 0.0096, 0.9992], ["S", 0.6678, 0.0083, 0.1154], ["O", 0.2797, 0.7828, 0.8136], ["O", 0.242, 0.0851, 0.6495], ["Zn", 0.6613, 0.6323, 0.8226], ["Ga", 0.5522, 0.9419, 0.6981], ["O", 0.0909, 0.8928, 0.2473], ["Ga", 0.6535, 0.4902, 0.2559], ["O", 0.0063, 0.622, 0.7518], ["O", 0.7454, 0.3533, 0.7069], ["Zn", 0.2799, 0.4949, 0.4196], ["O", 0.3887, 0.932, 0.375], ["Zn", 0.5591, 0.7665, 0.5911], ["O", 0.7639, 0.8104, 0.6012], ["Zn", 0.441, 0.5727, 0.2713], ["O", 0.2457, 0.4842, 0.2949], ["Ga", 0.1983, 0.585, 0.2521], ["O", 0.5639, 0.8391, 0.5242], ["O", 0.9807, 0.8221, 0.6668], ["Zn", 0.6715, 0.4153, 0.6521], ["O", 0.6948, 0.074, 0.6541], ["O", 0.6588, 0.5795, 0.6766], ["O", 0.8982, 0.0138, 0.7196], ["Ga", 0.5535, 0.1083, 0.3655], ["Ga", 0.1556, 0.1467, 0.3984], ["Zn", 0.5247, 0.6298, 0.6928], ["Zn", 0.1872, 0.4896, 0.6922], ["Ga", 0.0643, 0.2709, 0.6012], ["Zn", 0.2879, 0.9699, 0.8092], ["O", 0.7931, 0.1379, 0.8104], ["Zn", 0.0522, 0.2059, 0.7212], ["O", 0.7449, 0.167, 0.2205], ["Ga", 0.2411, 0.7508, 0.3556], ["Zn", 0.8693, 0.8665, 0.5346], ["O", 0.1144, 0.6458, 0.5611], ["Ga", 0.4784, 0.839, 0.243], ["O", 0.3742, 0.3439, 0.5744], ["O", 0.3624, 0.5974, 0.5903], ["O", 0.8387, 0.7619, 0.3977], ["O", 0.4532, 0.1266, 0.7735], ["Ga", 0.5743, 0.7094, 0.4808], ["O", 0.657, 0.9031, 0.2146], ["O", 0.3213, 0.6639, 0.389], ["O", 0.5221, 0.2561, 0.6209], ["Ga", 0.2688, 0.6957, 0.6035], ["Ga", 0.8648, 0.1771, 0.3786], ["O", 0.7827, 0.5891, 0.3069], ["O", 0.5637, 0.8014, 0.6638], ["O", 0.2985, 0.8946, 0.4899], ["O", 0.0267, 0.193, 0.8748], ["Zn", 0.5957, 0.3337, 0.7536], ["O", 0.4084, 0.2908, 0.7067], ["O", 0.167, 0.3022, 0.4301], ["O", 0.893, 0.9001, 0.2993], ["O", 0.2176, 0.2069, 0.3307], ["O", 0.5242, 0.2127, 0.3183], ["Zn", 0.1197, 0.7574, 0.6999], ["O", 0.5288, 0.6952, 0.8401], ["Ga", 0.1589, 0.1723, 0.8435], ["Zn", 0.9759, 0.8281, 0.8431], ["Ga", 0.3454, 0.2788, 0.6385], ["O", 0.1329, 0.979, 0.4258], ["Ga", 0.1321, 0.2977, 0.3035], ["O", 0.5248, 0.4387, 0.7929], ["O", 0.6461, 0.6483, 0.23], ["Zn", 0.5228, 0.2886, 0.5496], ["O", 0.7247, 0.6886, 0.5026], ["O", 0.3988, 0.5522, 0.4824], ["Zn", 0.0103, 0.2119, 0.4791], ["Zn", 0.9147, 0.2647, 0.2554], ["O", 0.39, 0.8797, 0.5884], ["O", 0.5684, 0.4041, 0.4943], ["O", 0.0522, 0.8848, 0.5604], ["Ga", 0.8202, 0.4853, 0.8614], ["Ga", 0.8107, 0.6937, 0.6357], ["Ga", 0.013, 0.7917, 0.4165], ["O", 0.4523, 0.9916, 0.2388], ["O", 0.1479, 0.9992, 0.8451], ["O", 0.8299, 0.8137, 0.7981], ["O", 0.5785, 0.9082, 0.7632], ["O", 0.9488, 0.3501, 0.608], ["O", 0.6818, 0.5215, 0.8778], ["O", 0.8659, 0.2326, 0.4442], ["O", 0.2, 0.6588, 0.6676], ["O", 0.5312, 0.7698, 0.3008], ["O", 0.3619, 0.6637, 0.2146], ["O", 0.128, 0.3315, 0.5377], ["Ga", 0.9029, 0.4252, 0.7538], ["O", 0.6836, 0.374, 0.2191], ["Zn", 0.8015, 0.9719, 0.6493], ["Zn", 0.6228, 0.1431, 0.8116], ["O", 0.1877, 0.2434, 0.777], ["Zn", 0.7751, 0.9659, 0.7821], ["O", 0.0178, 0.4674, 0.2291], ["Ga", 0.0742, 0.9752, 0.6199], ["O", 0.9513, 0.0683, 0.3857], ["O", 0.9035, 0.0019, 0.4853], ["Ga", 0.1259, 0.7953, 0.5225], ["Zn", 0.265, 0.9218, 0.25], ["O", 0.2413, 0.7473, 0.2858], ["Ga", 0.1003, 0.6387, 0.8126], ["O", 0.7585, 0.3776, 0.8027], ["Ga", 0.3615, 0.3843, 0.7575], ["O", 0.5277, 0.4627, 0.3792], ["Zn", 0.0351, 0.0296, 0.2545], ["O", 0.9907, 0.3457, 0.7149], ["O", 0.5693, 0.1796, 0.4308], ["O", 0.524, 0.1693, 0.8692], ["O", 0.8166, 0.424, 0.5198], ["O", 0.4223, 0.9897, 0.6815], ["Ga", 0.8298, 0.9168, 0.4239], ["O", 0.3618, 0.5459, 0.7357], ["Zn", 0.4258, 0.7456, 0.7948], ["O", 0.969, 0.2944, 0.3269], ["Zn", 0.5144, 0.3427, 0.8621], ["O", 0.8566, 0.3515, 0.892], ["Zn", 0.7225, 0.2363, 0.4828], ["Ga", 0.9357, 0.4896, 0.5729], ["O", 0.0563, 0.206, 0.2431], ["Zn", 0.5207, 0.8246, 0.37], ["Ga", 0.5414, 0.3394, 0.43], ["O", 0.1894, 0.3231, 0.6578], ["O", 0.3617, 0.2062, 0.4043], ["Zn", 0.7217, 0.834, 0.2714], ["O", 0.9831, 0.6604, 0.8583], ["O", 0.1743, 0.9313, 0.7418], ["Ga", 0.941, 0.277, 0.8467], ["Ga", 0.7218, 0.5801, 0.3714], ["O", 0.6345, 0.8181, 0.4234], ["Ga", 0.3391, 0.0803, 0.7114], ["Ga", 0.4187, 0.3011, 0.3353], ["Zn", 0.5852, 0.1928, 0.2487], ["Ga", 0.4624, 0.9331, 0.5236], ["O", 0.5734, 0.124, 0.5371], ["Ga", 0.3212, 0.4569, 0.5412], ["O", 0.068, 0.7362, 0.3607], ["Ga", 0.7732, 0.5493, 0.4861], ["Zn", 0.8289, 0.2658, 0.6657], ["O", 0.4691, 0.4138, 0.278], ["Zn", 0.977, 0.8942, 0.7377], ["Zn", 0.3303, 0.0195, 0.4307], ["O", 0.8372, 0.5512, 0.6129], ["O", 0.684, 0.0576, 0.3542], ["O", 0.9809, 0.7008, 0.4774], ["O", 0.9819, 0.0789, 0.6115], ["O", 0.7498, 0.4787, 0.4204], ["Zn", 0.9651, 0.7708, 0.3018], ["O", 0.0368, 0.4466, 0.8114], ["Zn", 0.5207, 0.0763, 0.6152], ["O", 0.3255, 0.2998, 0.8769], ["H", 0.701, 0.0066, 0.2127], ["H", 0.9526, 0.5019, 0.2273], ["H", 0.7601, 0.2263, 0.1915], ["H", 0.6394, 0.6617, 0.1945], ["H", 0.4918, 0.6685, 0.8736], ["H", 0.8671, 0.3501, 0.9284], ["H", 0.3053, 0.3059, 0.912], ["H", 0.551, 0.1584, 0.9028]]}, "structure_after_r2scan": {"lattice_angstrom": [[11.0, 0.0, 0.0], [-5.5, 9.526, 0.0], [0.0, 0.0, 26.555]], "sites_fractional": [["Mo", 0.1767, 0.6973, 0.0601], ["S", 0.845, 0.3663, 0.0035], ["S", 0.8438, 0.3645, 0.1186], ["Mo", 0.3434, 0.0312, 0.0598], ["S", 0.0102, 0.6982, 0.0014], ["S", 0.0113, 0.6991, 0.1196], ["Mo", 0.1766, 0.1977, 0.0604], ["S", 0.8452, 0.8652, 0.0007], ["S", 0.8435, 0.8653, 0.1186], ["Mo", 0.3443, 0.5319, 0.0596], ["S", 0.0115, 0.1987, 0.0012], ["S", 0.0094, 0.1967, 0.1193], ["Mo", 0.5102, 0.8642, 0.0589], ["S", 0.1768, 0.531, 0.001], ["S", 0.1786, 0.5312, 0.1188], ["Mo", 0.511, 0.3648, 0.0602], ["S", 0.1767, 0.0316, 0.0012], ["S", 0.1774, 0.0314, 0.1193], ["Mo", 0.6775, 0.6982, 0.0591], ["S", 0.3436, 0.364, 0.0015], ["S", 0.3442, 0.3655, 0.1191], ["Mo", 0.844, 0.0318, 0.0593], ["S", 0.5105, 0.6974, 0.0002], ["S", 0.5114, 0.6986, 0.1177], ["Mo", 0.6757, 0.1972, 0.0597], ["S", 0.3422, 0.864, 0.0007], ["S", 0.3442, 0.8642, 0.1185], ["Mo", 0.8441, 0.5333, 0.0608], ["S", 0.5098, 0.1982, 0.001], ["S", 0.5098, 0.1973, 0.119], ["Mo", 0.0109, 0.865, 0.0602], ["S", 0.6778, 0.5309, 0.0013], ["S", 0.6766, 0.5319, 0.1189], ["Mo", 0.0121, 0.3643, 0.0604], ["S", 0.6772, 0.0319, 0.0001], ["S", 0.6758, 0.0307, 0.1169], ["O", 0.275, 0.7825, 0.8157], ["O", 0.2393, 0.0762, 0.6485], ["Zn", 0.6564, 0.6271, 0.8212], ["Ga", 0.5484, 0.9331, 0.6981], ["O", 0.0883, 0.8868, 0.2462], ["Ga", 0.6519, 0.4889, 0.2549], ["O", 0.0052, 0.617, 0.7512], ["O", 0.7435, 0.3463, 0.7062], ["Zn", 0.2794, 0.4887, 0.4192], ["O", 0.3892, 0.9263, 0.3747], ["Zn", 0.557, 0.7589, 0.5911], ["O", 0.7602, 0.8012, 0.601], ["Zn", 0.4426, 0.5718, 0.2728], ["O", 0.2461, 0.4808, 0.2936], ["Ga", 0.1997, 0.5833, 0.2513], ["O", 0.5627, 0.8322, 0.5242], ["O", 0.9781, 0.8146, 0.6666], ["Zn", 0.6712, 0.4067, 0.65], ["O", 0.6918, 0.0663, 0.6547], ["O", 0.6567, 0.5699, 0.676], ["O", 0.8968, 0.0083, 0.7189], ["Ga", 0.5532, 0.1031, 0.3653], ["Ga", 0.1554, 0.1405, 0.3979], ["Zn", 0.5204, 0.6186, 0.6914], ["Zn", 0.185, 0.4824, 0.6908], ["Ga", 0.0614, 0.2623, 0.6004], ["Zn", 0.2836, 0.9688, 0.8095], ["O", 0.7918, 0.1366, 0.8099], ["Zn", 0.0519, 0.2002, 0.7196], ["O", 0.7458, 0.1734, 0.2208], ["Ga", 0.2402, 0.7456, 0.3553], ["Zn", 0.8673, 0.8586, 0.534], ["O", 0.1135, 0.6381, 0.5601], ["Ga", 0.4786, 0.8386, 0.243], ["O", 0.375, 0.3377, 0.5741], ["O", 0.3603, 0.5889, 0.5907], ["O", 0.8365, 0.7554, 0.3976], ["O", 0.4505, 0.1209, 0.7733], ["Ga", 0.5731, 0.7035, 0.4804], ["O", 0.6586, 0.9055, 0.2148], ["O", 0.3192, 0.6571, 0.3887], ["O", 0.5195, 0.2467, 0.6206], ["Ga", 0.2669, 0.688, 0.6029], ["Ga", 0.8653, 0.1732, 0.3783], ["O", 0.7817, 0.5825, 0.3064], ["O", 0.5631, 0.794, 0.6646], ["O", 0.2974, 0.8881, 0.49], ["O", 0.0224, 0.1889, 0.8751], ["Zn", 0.5938, 0.3305, 0.7516], ["O", 0.4048, 0.2807, 0.7062], ["O", 0.1684, 0.2963, 0.4302], ["O", 0.8931, 0.8958, 0.3003], ["O", 0.2167, 0.2019, 0.3299], ["O", 0.5249, 0.2098, 0.3186], ["Zn", 0.118, 0.7517, 0.6989], ["O", 0.52, 0.6845, 0.8412], ["Ga", 0.1542, 0.1678, 0.8436], ["Zn", 0.9715, 0.8238, 0.8418], ["Ga", 0.3434, 0.2696, 0.6377], ["O", 0.1314, 0.9724, 0.4261], ["Ga", 0.133, 0.2948, 0.3031], ["O", 0.5206, 0.4321, 0.7919], ["O", 0.6473, 0.6498, 0.2308], ["Zn", 0.5215, 0.2783, 0.5486], ["O", 0.7218, 0.6804, 0.5026], ["O", 0.3972, 0.5465, 0.4823], ["Zn", 0.0102, 0.2047, 0.4785], ["Zn", 0.9153, 0.2625, 0.2558], ["O", 0.3907, 0.8717, 0.5885], ["O", 0.5652, 0.3961, 0.4939], ["O", 0.0497, 0.876, 0.5602], ["Ga", 0.8156, 0.4814, 0.8604], ["Ga", 0.8085, 0.6853, 0.6352], ["Ga", 0.011, 0.7853, 0.4162], ["O", 0.4509, 0.99, 0.2386], ["O", 0.143, 0.9948, 0.8457], ["O", 0.8247, 0.8081, 0.7973], ["O", 0.5786, 0.9072, 0.764], ["O", 0.9465, 0.3421, 0.6074], ["O", 0.6769, 0.5169, 0.877], ["O", 0.8654, 0.2266, 0.4442], ["O", 0.197, 0.652, 0.6668], ["O", 0.5314, 0.7691, 0.3005], ["O", 0.3633, 0.6644, 0.2138], ["O", 0.1273, 0.3239, 0.5373], ["Ga", 0.9015, 0.4201, 0.753], ["O", 0.6741, 0.3706, 0.2161], ["Zn", 0.7969, 0.9626, 0.6485], ["Zn", 0.6208, 0.1408, 0.8103], ["O", 0.1834, 0.2339, 0.7767], ["Zn", 0.7771, 0.9668, 0.7808], ["O", 0.019, 0.466, 0.2287], ["Ga", 0.0706, 0.9672, 0.6194], ["O", 0.9515, 0.0636, 0.3855], ["O", 0.9015, 0.9947, 0.4851], ["Ga", 0.1237, 0.7875, 0.5217], ["Zn", 0.2635, 0.9184, 0.2502], ["O", 0.2421, 0.7447, 0.2856], ["Ga", 0.0976, 0.6347, 0.8123], ["O", 0.7559, 0.3748, 0.8016], ["Ga", 0.3567, 0.3746, 0.7563], ["O", 0.5255, 0.4584, 0.3789], ["Zn", 0.0352, 0.0258, 0.2559], ["O", 0.9889, 0.3396, 0.7148], ["O", 0.5668, 0.1723, 0.4309], ["O", 0.5223, 0.1659, 0.8687], ["O", 0.8139, 0.4168, 0.5195], ["O", 0.4167, 0.9789, 0.682], ["Ga", 0.8284, 0.9115, 0.4232], ["O", 0.3562, 0.5313, 0.7323], ["Zn", 0.4309, 0.7608, 0.8017], ["O", 0.9709, 0.2915, 0.3271], ["Zn", 0.5104, 0.3376, 0.8604], ["O", 0.8503, 0.3468, 0.8917], ["Zn", 0.7211, 0.2303, 0.482], ["Ga", 0.935, 0.4822, 0.572], ["O", 0.0547, 0.2013, 0.2431], ["Zn", 0.5188, 0.8204, 0.3702], ["Ga", 0.5392, 0.3333, 0.4293], ["O", 0.1847, 0.3118, 0.6572], ["O", 0.3601, 0.1999, 0.4035], ["Zn", 0.7234, 0.8368, 0.2721], ["O", 0.978, 0.656, 0.8571], ["O", 0.1699, 0.9251, 0.7418], ["Ga", 0.9379, 0.2743, 0.847], ["Ga", 0.7199, 0.5747, 0.3708], ["O", 0.6331, 0.8131, 0.4233], ["Ga", 0.3356, 0.0722, 0.7111], ["Ga", 0.4177, 0.2967, 0.3348], ["Zn", 0.5818, 0.1912, 0.2487], ["Ga", 0.4615, 0.9262, 0.5234], ["O", 0.5712, 0.1167, 0.5371], ["Ga", 0.3206, 0.4495, 0.5407], ["O", 0.0668, 0.7306, 0.3604], ["Ga", 0.7701, 0.5417, 0.4857], ["Zn", 0.8275, 0.258, 0.6654], ["O", 0.4681, 0.4108, 0.2777], ["Zn", 0.973, 0.887, 0.7367], ["Zn", 0.3297, 0.0142, 0.4308], ["O", 0.8379, 0.5447, 0.6124], ["O", 0.6851, 0.054, 0.3538], ["O", 0.9781, 0.6932, 0.477], ["O", 0.978, 0.0703, 0.611], ["O", 0.7465, 0.472, 0.4199], ["Zn", 0.9639, 0.7657, 0.3016], ["O", 0.0357, 0.4432, 0.8117], ["Zn", 0.5173, 0.0675, 0.6153], ["O", 0.322, 0.2968, 0.8765], ["H", 0.7015, 0.0083, 0.2121], ["H", 0.9548, 0.502, 0.2278], ["H", 0.7598, 0.2406, 0.1945], ["H", 0.6356, 0.6628, 0.1956], ["H", 0.471, 0.6357, 0.8713], ["H", 0.865, 0.3511, 0.928], ["H", 0.3039, 0.3078, 0.9114], ["H", 0.5513, 0.1581, 0.9023]]}, "definitions": "The barrier for holes is the channel's valence edge less the insulator's, and that for electrons is the insulator's conduction edge less the channel's. By our own rule, the glass's valence edge passes over one filled level for every 20 anions, which in oxides usually puts it 0.2 to 0.7 eV under the highest, and with nitrogen can put it further. Its conduction edge passes over up to as many empty levels that are spread over fewer than ten atoms.", "run_times": ["r²SCAN and HSE06 on the channel in our DFT code, 2 runs (3 to 12 atoms): 8 to 30 s each on 16 vCPUs (AMD EPYC, Intel Xeon).", "melt, quench and vibrations of the glass with PET-MAD, 6 runs (135 atoms): 3,164 to 4,138 s each on 4 vCPUs (AMD EPYC).", "r²SCAN relaxation of the glass in our DFT code, 6 runs (135 atoms): 243 to 547 s each on 16 vCPUs (AMD EPYC, Intel Xeon).", "levels of the glass in our DFT code, once with HSE06 and twice with dielectric-dependent PBE0, 6 runs (135 atoms): 527 to 1,126 s each on 16 vCPUs (AMD EPYC, Intel Xeon).", "melt and quench of the film with PET-MAD, 16 runs (156 atoms): 2,494 to 3,147 s each on 4 vCPUs (AMD EPYC, Intel Xeon).", "relaxation of the sheet on the film with PET-MAD and D3, 16 runs (192 atoms): 494 to 1,355 s each on 4 vCPUs (AMD EPYC, Intel Xeon).", "r²SCAN+rVV10 relaxation of the stack in our DFT code, 16 runs (192 atoms): 72 to 145 s each on 16 vCPUs (AMD EPYC, Intel Xeon)."]}